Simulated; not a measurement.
{"property": "XPS core-level shifts at a defect", "host": "cubic BN", "formula": "BN", "space_group": "F-43m", "defect": "vanadium (V, which isn't a vacancy) on a site of B", "symbol": "V_B(+2)", "charge": 2, "series": ["Core-level shifts of the host's atoms around a guest on a site of B in cubic BN"], "method": "Every value is calculated by DFT, and not measured, in the plane-wave PAW program VASP 6.6.1. The cell has 216 sites, on a lattice from r²SCAN in our DFT code, with one mean-value k-point, a cutoff of 410 eV and the PAW files B_GW, N and V_sv. The start is the lowest state of this charge in an earlier search of many sites, shapes and spins, in r²SCAN and HSE06. Its relaxation is in the meta-GGA r²SCAN, as a closed shell. That state's bonds, charges and core levels are used to choose at most three atoms, within 5.5 Å of the defect. On that structure, r²SCAN, the screened hybrid HSE06 and the GGA PBEsol give each one's binding energy as the difference of two total energies (ΔSCF), without and with a whole core hole. Its electron leaves the cell, the valence electrons relax, and the atoms and the other core electrons are held. The hole has no spin, and there is no spin–orbit coupling. Such an energy holds a constant of the PAW file, so only its shift is given, from a reference in the same supercell. Our own code aligns each cell with the perfect one by its far atoms' core levels, and takes out the potential of a charged defect's images, as Kumagai and Oba's point charges (Phys. Rev. B 89, 195205) in the crystal's calculated static permittivity. Bader charges are from critic2, with the smooth valence density summed in the whole density's basins, so they can differ from all-electron ones. The warm-ups start from neutral atoms' density, which in a charged cell draws a harmless warning from VASP's mixer (BRMIX).", "definitions": "A positive shift is to a higher binding energy. It's that between two peaks of one sample, with one Fermi level, in the limit of few defects. A defect that moves the Fermi level also moves all the peaks together, which isn't counted. A charged defect's own potential is counted, with no screening by free carriers or by a nearby defect of the other sign. The initial-state part is from the Kohn–Sham core level in the ground state, and the screening part is the rest, which is negative where the electrons screen the hole better than at the reference. The final state is the one that an SCF with a closed shell reached, and there are no satellites, widths or intensities. Few atoms lie beside a dilute defect, so a shift doesn't show that its peak could be seen. A small v is a vacancy.", "lab_check": "This method missed its lab check, whose mark was a mean miss of 25%. On 36 shifts of a host's atom with one or two known bonds changed, r²SCAN's mean miss was 0.63 eV, or 56% of the measured shifts' mean size (59% in HSE06 and 52% in PBEsol). Of the 34 that were measured at 0.3 eV or more, it gave 33 the right sign and 1 almost no shift, but it gave the smaller shift of Si–H in silicon the wrong sign. All are lines of O, C, Si, Ge or As, so no metal's line was checked, and none was measured at a lone defect in a bulk crystal. They are of the same bond at a surface, at an interface or in a film, where its strain, screening and charge differ. Our shift was too large in 13 of the 14 where our defect was charged (mostly O–H), and too small in 15 of the 22 where it was neutral. On 6 shifts between two forms of a guest, mostly in heavily doped or implanted samples, r²SCAN's mean miss was 2.55 eV (89%), with every sign right. Most of that miss is from two shifts in SiO₂ between forms of opposite charge, which it made about 2.5 times too large.", "known_error": "In our tests in r²SCAN, a cell about twice as large moved 35 shifts at 16 charged defects by a mean 0.02 eV (1.5% of their mean size) and at most 0.08, and 12 shifts at 6 neutral ones by a mean 0.04 eV (6%) and at most 0.15, at a deep defect in silicon. A cutoff of 600 eV with harder PAW files for the light elements moved 20 shifts by a mean 0.01 eV (0.7%). Like atoms' core levels in the perfect cells differ by up to 0.04 eV, and mostly by under 0.01, so a shift of under 0.1 eV means little. Searching 47 defects again, with three times the random moves, found a state that was over 0.1 eV lower at 5 of their 154 stable charges (3%), all in oxides.", "notes": ["V's own line isn't given, as this defect is the reference for V's other forms in this crystal.", "In our test on one pair of gas molecules, the frozen core of this PAW file for B made the B 1s shift 7% larger than all-electron ΔSCF's in PySCF."], "lines": [{"line": "N 1s", "atom": "N3", "which": "the N whose bonds the defect changes most, or one of several such, which is on or near a site of its own, 1.7 Å from the nearest part of the defect", "neighbours_in_r²SCAN": "3 B at 1.59 Å and 1 V at 1.75 Å", "Bader_charge_in_r²SCAN_e": -1.81, "against": "the line of N in the perfect crystal", "note": "With the hole the lowest empty level lies only 0.14 eV in PBEsol above the highest filled one, at this k-point. So some charge may have fallen towards that hole, or another final state may lie close by, and this shift is less sure.", "shift_eV": {"r²SCAN": 1.46, "HSE06": 1.59, "PBEsol": 1.41}, "agreement_between_methods": "The three methods agree on the sign. They span 0.18 eV, or 12% of their mean size.", "parts_in_r²SCAN_eV": {"initial_state": 2.13, "screening": -0.67}, "alignment_and_images_included_in_r²SCAN_eV": 1.12, "reference_sites_in_r²SCAN": [{"neighbours": "4 B at 1.56 Å", "Bader_charge_e": -2.19}]}, {"line": "B 1s", "atom": "B6", "which": "of the B at and around the defect, the one with the largest initial-state shift, which is on or near a site of its own, 2.6 Å from the nearest part of the defect", "neighbours_in_r²SCAN": "4 N at 1.53 to 1.59 Å", "Bader_charge_in_r²SCAN_e": 2.2, "against": "the line of B in the perfect crystal", "shift_eV": {"r²SCAN": 1.53, "HSE06": 1.58, "PBEsol": 1.5}, "agreement_between_methods": "The three methods agree on the sign. They span 0.08 eV, or 5% of their mean size.", "parts_in_r²SCAN_eV": {"initial_state": 1.6, "screening": -0.07}, "alignment_and_images_included_in_r²SCAN_eV": 1.09, "reference_sites_in_r²SCAN": [{"neighbours": "4 N at 1.56 Å", "Bader_charge_e": 2.19}]}], "structure_in_r²SCAN": {"shape": "One V lies on a 4-fold site of B, with 4 N at 1.75 Å.", "largest_force_eV_per_Å": 0.02, "triplet_above_the_closed_shell_at_this_structure_and_k_point_eV": 1.42, "nearest_and_most_shifted_atoms": {"columns": "atom, x, y and z (Å from the defect's middle), Bader charge (e), and initial-state shift (eV; B 1s and N 1s) from its own site in the perfect crystal, or for one of the defect's own atoms from its reference", "rows": ["V1 0.000 0.000 0.000 +1.90 –", "N2 -1.015 1.007 -1.008 -1.81 +2.12", "N3 -1.009 -1.011 1.010 -1.81 +2.13", "N4 1.008 1.007 1.015 -1.81 +2.12", "N5 1.008 -1.016 -1.007 -1.81 +2.12", "B6 0.017 1.862 -1.863 +2.20 +1.60", "B7 1.863 1.862 -0.017 +2.20 +1.60", "B8 1.863 0.017 -1.862 +2.20 +1.60", "B9 -1.867 1.862 0.022 +2.20 +1.59", "B10 -0.021 1.862 1.867 +2.20 +1.59", "B11 -1.867 -0.022 -1.862 +2.20 +1.59", "B12 -0.022 -1.868 -1.862 +2.20 +1.58", "B13 1.863 -0.022 1.867 +2.20 +1.58", "B14 1.863 -1.868 0.022 +2.20 +1.58", "B15 -1.866 0.017 1.867 +2.20 +1.59", "B16 -1.866 -1.867 -0.018 +2.20 +1.59"]}, "primitive_cell_Å": ["1.8049 -1.8049 0.0000", "-1.8049 0.0000 -1.8049", "1.8049 1.8049 0.0000"], "supercell_matrix": [[-3, 0, 3], [-3, 0, -3], [-3, -6, -3]], "nearest_image_Å": 10.8}, "run_times": ["r²SCAN relaxation in VASP, with core levels and a triplet's single point (216 atoms): 931 s on 16 vCPUs (Intel Xeon).", "r²SCAN relaxation of the perfect cell in VASP, with core levels (216 atoms): 154 s on 16 vCPUs (AMD EPYC).", "r²SCAN single point in VASP, and its Bader charges in critic2, 2 runs (216 atoms): 168 to 176 s each on 16 vCPUs (AMD EPYC).", "r²SCAN single points without a core hole and with each, in VASP, from a semilocal warm-up, 3 runs (216 atoms): 161 to 958 s each on 16 vCPUs (AMD EPYC).", "HSE06 single point without a core hole, in VASP, from a semilocal warm-up, 2 runs (216 atoms): 555 to 579 s each on 16 vCPUs (AMD EPYC, Intel Xeon).", "HSE06 single point with a core hole, in VASP, from a semilocal warm-up, 4 runs (216 atoms): 319 to 806 s each on 16 vCPUs (AMD EPYC, Intel Xeon).", "PBEsol single points without a core hole and with each, in VASP, from a semilocal warm-up, 3 runs (216 atoms): 101 to 370 s each on 16 vCPUs (AMD EPYC).", "PBEsol single point without a core hole, in VASP, from a semilocal warm-up (216 atoms): 150 s on 16 vCPUs (AMD EPYC)."]}